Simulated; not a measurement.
{"step": "Ge–H + H in a bond of the channel → bare Ge + H₂, in a cell of charge −1", "site": "a dangling bond on Ge, backed by three Ge", "place": "0.9 Å into the Ge from interface 1, Ge(001) under GeO₂", "stack": "GeO₂ on Ge(001)", "series": ["H that takes the H off one passivated site (at H98, a dangling bond on Ge, backed by three Ge) in a stack of GeO₂ on Ge(001), by that H", "the step X–H + H in a bond of the channel → bare X + H₂, in a cell of charge −1 (X is the site's own atom), at the dangling bonds in a stack of GeO₂ on Ge(001)"], "model": "The clean cell has 193 atoms and is 11.4 × 11.4 Å in the plane. It repeats 18 Å of Ge and 11 Å of amorphous GeO₂, with no vacuum. In the plane the Ge has r²SCAN's lattice constant (a = 5.677 Å). The film is one small, fully bonded network of about 3.6 g/cm³, which stands in for the glass. The channel's atoms with one, two and three bonds to O number 4, 4 and 0 at interface 1, and 1, 4 and 3 at interface 2. The cell is one of 48 networks that were annealed by switching bonds under a model of springs, with six H atoms on chosen sorts of site. The learned potential PET-MAD relaxed the lowest, and r²SCAN chose among eight for a low energy, a clean gap, a small field in the channel and a usual density. The cell was aged until 47 anneals and pushes with PET-MAD proposed nothing that r²SCAN put 0.01 eV lower. r²SCAN then relaxed its atoms and its period. A real interface has many local structures, and this is only one.", "method": "Plane-wave PAW DFT in our DFT code, with waves that fade out about a cutoff of 510 eV and end at 561, the one k-point (¼, ¼, ¼) and 0.01 eV of Gaussian smearing. A model of springs sketched routes for this step, with its possible partners and the sides from which they meet. A learned potential followed those, and proposed 4 routes. The meta-GGA r²SCAN took a single point at each one's top, and relaxed the ends of each, with all atoms free in a fixed lattice. It ran a climbing-image nudged elastic band of five inner images on 1 of them. The screened hybrid HSE06 then relaxed that route's ends and band again. The values in the double range-separated hybrid HISS are single points on HSE06's structures. A charge's periodic images are removed by this study's own solution of Komsa and Pasquarello's model for layered dielectrics. A band edge is the bulk's in the same functional, lined up by the potential in its layer. Every functional's start, top and end were solved with a search for lower electronic states. This is one step at one site of one model, and another mechanism can be lower. The energies have no vibrations, tunnelling or temperature.", "known_errors": "Against 10 measured activation energies of H₂'s reaction with dangling bonds and of the H's loss, with zero-point terms, HSE06 was 0.35 eV off on average (16% of their size). That missed our marks, but beat predicting no change between like cases. The others' mean misses were: HISS 0.36 eV (17%), r²SCAN 0.39 eV (18%). At the Si and Ge of a channel, its barriers counted from H₂ in the gas were on average 0.33 eV too low (21%), and its energies to free an H atom 0.48 eV too high (18%). Some of the measured barriers count from H₂ dissolved in the oxide, which could move that first error by 0.1 eV (6%) either way. Those are all in Si, SiGe, SiC or SiO₂, and no other material's, passivant's or step's energy was checked. This stack's HSE06 barrier for holes from Ge into amorphous GeO₂, as a mean over its interfaces, is 0.64 eV (16%) under the median of 3 laboratories' measurements, which span 0.9 eV. In 162 cases drawn at random, a wider search from another seed found a top over 0.1 eV lower in r²SCAN for 11, by up to 1.05 eV (65% of its barrier). In 124 cases, VASP's r²SCAN barrier on the same structures differed by 0.01 eV on average (0.9%). A site alone was relaxed once from the clean stack's structure, with no search for lower forms. ", "notes": ["In HSE06 and r²SCAN H195 starts on Ge96 alone, and not midway in a bond."], "conventions": "The reaction energy is the end's less the start's. Each is this route's own local minimum, with the reactants or the products side by side, and their lowest form can lie well under it. Atoms keep their numbers in the clean stack, but for added ones and the site's own H, which follow those, and z runs across the layers. Each near atom is given in one periodic image, so a bond may cross the cell's edge. An IAO charge is an atom's charge in our DFT code's intrinsic atomic orbitals. This thin cell's gap is wider than the bulk's, so it can hold a carrier on atoms that it would leave in a thick layer.", "bonds_in_HSE06": {"broken": ["Ge93–H194", "Ge96–H195"], "formed": ["Ge88–Ge96", "H194–H195"]}, "barrier_eV": {"HSE06": 0.55, "HISS": 0.67, "r²SCAN": 0.49}, "reverse_barrier_eV": {"HSE06": 1.67, "HISS": 1.75, "r²SCAN": 1.61}, "reaction_energy_eV": {"HSE06": -1.11, "HISS": -1.08, "r²SCAN": -1.12}, "eV over the neutral dangling bond alone, H₂ in the gas and an electron at the conduction edge of Ge": {"start": {"HSE06": 0.6, "HISS": 0.52, "r²SCAN": 0.75}, "top": {"HSE06": 1.16, "HISS": 1.19, "r²SCAN": 1.24}, "end": {"HSE06": -0.51, "HISS": -0.56, "r²SCAN": -0.37}}, "agreement_of_the_functionals": {"spread_of_the_barrier": "0.18 eV, or 33% of HSE06's barrier", "all_give_the_reaction_energy_one_sign": true}, "paths": {"HSE06": {"distance_along_it_angstrom": [0.0, 1.92, 3.36, 4.94, 6.51, 7.94, 9.51], "uncorrected_energy_eV": [0.0, 0.53, -0.69, -0.93, -1.04, -1.05, -1.12], "lengths_angstrom": {"Ge87–H195": [3.15, 2.79, 3.29, 4.25, 4.98, 5.44, 6.53], "Ge88–Ge96": [3.18, 2.64, 2.44, 2.44, 2.44, 2.45, 2.44], "Ge93–H194": [1.53, 1.64, 2.38, 2.62, 2.78, 3.79, 4.83], "Ge96–H195": [1.55, 1.74, 2.62, 3.71, 4.5, 4.79, 5.71], "H194–H195": [2.28, 1.22, 0.74, 0.74, 0.74, 0.74, 0.74]}}, "r²SCAN": {"distance_along_it_angstrom": [0.0, 2.18, 3.73, 5.27, 6.79, 8.14, 9.71], "uncorrected_energy_eV": [0.0, 0.46, -0.72, -0.95, -1.03, -1.06, -1.13], "lengths_angstrom": {"Ge87–H195": [3.18, 2.81, 3.34, 4.27, 4.89, 5.42, 6.55], "Ge88–Ge96": [3.24, 2.65, 2.44, 2.44, 2.44, 2.45, 2.45], "Ge93–H194": [1.53, 1.63, 2.46, 2.68, 2.86, 3.81, 4.82], "Ge96–H195": [1.55, 1.72, 2.67, 3.75, 4.32, 4.75, 5.73], "H194–H195": [2.34, 1.26, 0.74, 0.74, 0.74, 0.74, 0.74]}}}, "hydrogen's_vibrations_in_r²SCAN": {"moving_atoms_with_all_others_held": ["H194", "H195"], "harmonic_modes_per_cm": {"start": [549, 592, 633, 764, 2025, 2091], "top": ["878i", 609, 856, 899, 1100, 1637], "end": [193, 258, 296, 405, 439, 4405]}, "zero_point_energy_to_add_eV": {"barrier": {"H": -0.096, "D": -0.068}, "reverse_barrier": {"H": -0.055, "D": -0.039}, "reaction_energy": {"H": -0.041, "D": -0.029}}}, "rates": {"about": "Estimates as (kT/h) exp(−barrier/kT), with any zero-point term above, and with no entropy or tunnelling. They are for atoms that already lie as at that end, so the supply of a reactant isn't in them. A barrier under 0.15 eV has none, nor has a path with no top between its ends, or an end that is held or that lies over a dip. The isotope ratio is from the harmonic partition functions of the modes above. An error of 0.1 eV is a factor of 18 at 125 °C, and of 6 at 400 °C.", "forward at 125 °C": {"log10_per_second": {"HSE06": 7.2, "HISS": 5.7, "r²SCAN": 7.9}, "spread_in_decades": 2.2, "rate_over_that_with_D_for_every_moving_H": 2.7}, "forward at 400 °C": {"log10_per_second": {"HSE06": 9.7, "HISS": 8.8, "r²SCAN": 10.2}, "spread_in_decades": 1.4, "rate_over_that_with_D_for_every_moving_H": 1.9}, "reverse at 125 °C": {"log10_per_second": {"HSE06": -7.5, "HISS": -8.5, "r²SCAN": -6.8}, "spread_in_decades": 1.7, "rate_over_that_with_D_for_every_moving_H": 3.3}, "reverse at 400 °C": {"log10_per_second": {"HSE06": 1.1, "HISS": 0.5, "r²SCAN": 1.5}, "spread_in_decades": 1.0, "rate_over_that_with_D_for_every_moving_H": 2.5}}, "electrons_in_HSE06": {"gap of Ge, eV": 0.67, "start": {"iao_charges": {"H194": -0.01, "H195": -0.07, "Ge93": 0.0, "Ge87": -0.04, "Ge96": 0.46}}, "top": {"iao_charges": {"H194": 0.04, "H195": -0.13, "Ge93": -0.05, "Ge87": -0.06, "Ge96": 0.41}, "localised orbitals over the valence edge of Ge": [{"eV": 0.17, "spin": "both", "filling": 1.0, "largest_shares": {"Ge88": 0.13, "H195": 0.07, "Ge93": 0.07, "Ge87": 0.05}}]}, "end": {"iao_charges": {"H194": -0.02, "H195": 0.01, "Ge93": -0.11, "Ge87": -0.05, "Ge96": 0.43}, "localised orbitals over the valence edge of Ge": [{"eV": -0.25, "spin": "both", "filling": 1.0, "largest_shares": {"Ge93": 0.27, "Ge97": 0.06, "Ge87": 0.05, "Ge92": 0.05}}]}}, "ends_in_HSE06": {"start": [{"atom": "H194", "bonds_angstrom": {"Ge93": 1.53}}, {"atom": "H195", "bonds_angstrom": {"Ge96": 1.548}}, {"atom": "Ge93", "bonds_angstrom": {"H194": 1.53, "Ge82": 2.409, "Ge87": 2.413, "Ge97": 2.455}, "bond_angles_degrees": [104.4, 107.6, 108.1, 110.2, 111.4, 114.9]}, {"atom": "Ge87", "bonds_angstrom": {"Ge96": 2.399, "Ge93": 2.413, "Ge78": 2.434, "Ge79": 2.456}, "bond_angles_degrees": [90.1, 95.9, 107.6, 113.8, 114.4, 133.0]}, {"atom": "Ge96", "bonds_angstrom": {"H195": 1.548, "O150": 1.786, "Ge87": 2.399, "Ge89": 2.452}, "bond_angles_degrees": [98.8, 101.5, 103.8, 115.0, 115.4, 118.2]}], "end": [{"atom": "H194", "bonds_angstrom": {"H195": 0.743}}, {"atom": "H195", "bonds_angstrom": {"H194": 0.743}}, {"atom": "Ge93", "bonds_angstrom": {"Ge87": 2.466, "Ge97": 2.486, "Ge82": 2.522}, "bond_angles_degrees": [95.7, 97.4, 98.5]}, {"atom": "Ge87", "bonds_angstrom": {"Ge96": 2.425, "Ge78": 2.435, "Ge79": 2.442, "Ge93": 2.466}, "bond_angles_degrees": [93.4, 101.7, 107.8, 111.5, 115.4, 122.8]}, {"atom": "Ge96", "bonds_angstrom": {"O150": 1.784, "Ge87": 2.425, "Ge88": 2.444, "Ge89": 2.515}, "bond_angles_degrees": [99.0, 105.9, 106.9, 108.1, 116.7, 119.1]}]}, "near_atoms_in_HSE06_angstrom": {"start": {"H195": [-0.22, -0.03, 0.66], "H194": [-1.86, 1.47, 0.11], "Ge96": [0.34, -0.96, -0.45], "O150": [0.43, -2.52, 0.41], "Ge93": [-2.69, 0.56, -0.8], "Ge89": [2.48, 0.16, -0.83], "Ge87": [-1.25, -0.74, -2.23], "O192": [2.72, 0.88, 0.8], "O182": [0.02, 2.83, 0.72], "O146": [1.33, -0.96, 2.68], "Ge122": [0.89, -2.56, 2.08], "Ge86": [1.63, 1.95, -2.23], "Ge131": [2.78, -0.06, 2.25], "Ge94": [0.47, 3.58, -0.84], "Ge78": [0.18, 0.61, -3.68], "Ge97": [-3.82, -0.97, 0.74], "O183": [-2.83, -1.93, 1.88], "Ge127": [-0.2, 3.69, 2.21], "Ge88": [1.3, -3.55, -2.02], "O133": [-0.45, 2.57, 3.52], "O185": [-0.5, -3.27, 2.84], "O134": [-4.56, 0.32, 1.7], "Ge82": [-4.16, 1.98, -2.08], "O139": [-2.86, 1.32, 3.76], "Ge79": [-2.66, -2.36, -3.43], "O164": [-1.7, 4.57, 1.95], "Ge112": [-1.9, 2.58, 4.48], "O152": [1.7, 0.53, 5.65], "O186": [-2.79, -2.29, 4.98], "Ge68": [-4.09, -0.91, -4.83], "Ge124": [-4.03, -1.2, 5.61], "O142": [-0.51, -0.3, 6.99]}, "top, those over 0.1 Å from the start": {"H195": [0.0, 0.0, 0.0], "H194": [-1.0, 0.69, 0.07], "Ge96": [0.54, -1.41, -0.87], "O150": [0.04, -2.45, 0.5], "Ge93": [-2.44, 0.52, -0.69], "Ge89": [2.52, 0.09, -0.92], "Ge87": [-1.29, -0.83, -2.34], "O192": [2.61, 0.84, 0.7], "O146": [1.2, -0.87, 2.65], "Ge122": [0.77, -2.47, 2.06], "Ge131": [2.65, 0.03, 2.23], "O183": [-2.9, -1.97, 2.0], "Ge88": [1.56, -3.58, -1.97], "Ge82": [-3.98, 1.96, -1.95]}, "end, those over 0.1 Å from the start": {"H195": [-0.54, -0.32, 4.28], "H194": [-1.23, -0.56, 4.14], "Ge96": [0.68, -1.78, -1.1], "O150": [0.0, -1.96, 0.54], "Ge93": [-2.11, 0.71, -0.44], "Ge89": [2.43, 0.02, -0.93], "O192": [2.37, 0.74, 0.71], "O146": [1.3, -0.94, 2.86], "Ge122": [0.78, -2.38, 2.02], "Ge131": [2.64, 0.03, 2.26], "Ge97": [-3.61, -0.91, 0.71], "O183": [-2.92, -2.01, 1.96], "Ge88": [1.71, -3.76, -2.09], "Ge82": [-3.86, 1.81, -1.88], "O139": [-2.93, 1.39, 3.71], "O152": [1.61, 0.6, 5.65]}}, "run_times": ["r²SCAN relaxation in our DFT code (193 atoms): 119 s on 16 vCPUs (AMD EPYC).", "r²SCAN single point with a search for lower states in our DFT code, 5 runs (192 to 194 atoms): 159 to 452 s each on 16 vCPUs (AMD EPYC, Intel Xeon).", "sketches of the reaction's routes from a model of springs: 3 s on 2 vCPUs (AMD EPYC).", "searches for saddles and their ends with a learned potential, and not DFT (194 atoms): 85 s on one shared H100.", "r²SCAN single point in our DFT code, 4 runs (194 atoms): 53 to 189 s each on 16 vCPUs (AMD EPYC, Intel Xeon, Intel Xeon 6975P-C).", "r²SCAN relaxation of a reaction's end in our DFT code, 9 runs (192 to 194 atoms): 226 to 371 s each on 16 vCPUs (AMD EPYC, AMD EPYC 9755, Intel Xeon, Intel Xeon 6975P-C).", "r²SCAN elastic band in our DFT code (194 atoms): 833 s on 32 vCPUs (AMD EPYC).", "HSE06 relaxation in our DFT code (193 atoms): 317 s on 32 vCPUs (AMD EPYC).", "HSE06 single point with a search for lower states in our DFT code, 2 runs (192 to 193 atoms): 40 to 48 s each on one H200.", "HSE06 relaxation of a reaction's end in our DFT code (194 atoms): 615 s on 32 vCPUs (AMD EPYC 9755).", "HSE06 relaxation of a reaction's end in our DFT code (194 atoms): 19 s on one H100.", "HSE06 elastic band in our DFT code (194 atoms): 130 s on one H100.", "HSE06 single point with a search for lower states in our DFT code, 3 runs (194 atoms): 929 to 1,683 s each on 32 vCPUs (AMD EPYC, AMD EPYC 9755).", "HSE06 relaxation of a reaction's end in our DFT code (192 atoms): 31 s on one H200.", "HISS single point with a search for lower states in our DFT code, 3 runs (194 atoms): 971 to 2,200 s each on 32 vCPUs (AMD EPYC, AMD EPYC 9755).", "HISS single point with a search for lower states in our DFT code, 2 runs (192 to 193 atoms): 60 s each on one H200.", "r²SCAN displacements of hydrogen in our DFT code, 3 runs (194 atoms): 515 to 1,394 s each on 16 vCPUs (Intel Xeon)."]}